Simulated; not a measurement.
{"formula": "Zr2N", "space_group": "P4_2/mnm", "property": "electric field gradients and quadrupole couplings", "method": {"name": "r²SCAN", "program": "dft", "known_error": "In our tests on 74 crystals, 83 quadrupole couplings of various elements lay typically 10% from the measured ones, and within 25% four times in five, though small ones can be far off."}, "notes": ["The gradients are for atoms at rest. Vzz is the tensor's principal value of largest size. A coupling is the size of eQVzz/h, for the isotope's tabulated quadrupole moment Q (Stone, IAEA, INDC(NDS)-0833, 2021)."], "caution": "Some of these results are doubtful; see the notes after them.", "values": {"sites": {"Zr": {"Vzz_1e21_V_per_m2": 8.76, "asymmetry": 0.43, "isotope": "91Zr", "quadrupole_coupling_size_MHz": 37.3, "highest_NQR_line_MHz": 10.8}, "N": {"Vzz_1e21_V_per_m2": 0.15, "asymmetry": 0.56, "Vzz_axis": "at right angles to c", "isotope": "14N", "quadrupole_coupling_size_MHz": 0.072, "highest_NQR_line_MHz": 0.065}}}, "structure": {"cell": {"a": 5.414, "c": 3.303}, "sites": [["Zr", "4f", 0.2967, 0.2967, 0], ["N", "2a", 0, 0, 0]], "relaxed_in": "r²SCAN", "starting_structure": "a calculated one from the Materials Project"}, "ground_state": {"method": "r²SCAN", "program": "dft", "energy_above_hull_meV_per_atom": 0, "magnetic_order": "none"}, "notes_on_the_results": {"notes": ["By Löwdin's projections, N's p orbital along the axis of Vzz holds 1.40 electrons, and the two across it 1.40 each on average. These counts move charge from anions to cations, so they compare only between sites with like neighbours, and to about 0.03 electron. In our tests an imbalance of under 0.2 electron followed the gradient poorly.", "At Zr, a coarser mesh of k-points may change the gradient by up to a quarter, or by 0.04 × 10²¹ V/m² where it is small."]}, "run_times": {"this_property": ["r²SCAN single point with electric field gradients (6 atoms, 4,114 k-points): 8 s on 16 vCPUs (AMD EPYC).", "r²SCAN single point with electric field gradients (6 atoms, 1,944 k-points): 18 s on 4 vCPUs (Intel Xeon).", "r²SCAN single point (6 atoms, 882 k-points): 10 s on 4 vCPUs (AMD EPYC).", "Together these used 4.0 vCPU-minutes."]}}